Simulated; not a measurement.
{"formula": "Na4BiIn3S8", "space_group": "R-3m", "property": "band gap", "method": {"name": "HSE06, without phonons or spin–orbit coupling, but for the values that name the coupling", "program": "dft", "known_error": "In our tests on 150 semiconductors to which it gave 1 to 4 eV, HSE06 missed the measured gap by 0.3 eV on average, and was up to about 1 eV too narrow in ionic ones."}, "notes": ["Whether the gap is direct is left open, since the calculated cell is nearly 4 copies of a smaller one, whose bands it folds together.", "The change that spin–orbit coupling makes to the gap is from HSE06 made self-consistent with it."], "structure": {"cell": {"a": 7.765, "c": 20.01}, "sites": [["Na", "3a", 0, 0, 0], ["Na", "9e", 0.5, 0, 0], ["Bi", "3b", 0, 0, 0.5], ["In", "9d", 0.5, 0, 0.5], ["S", "6c", 0, 0, 0.2393], ["S", "18h", 0.1595, 0.8405, 0.0912]], "relaxed_in": "r²SCAN", "starting_structure": "a calculated one from the Alexandria database"}, "values": {"band_gap_eV": 2.03, "gap_type": null, "least_direct_gap_eV": null, "band_gap_with_spin_orbit_eV": 2.0}, "ground_state": {"method": "r²SCAN", "program": "dft", "energy_above_hull_meV_per_atom": 15, "band_gap_eV": 1.64, "band_gap_with_spin_orbit_eV": 1.61, "magnetic_order": "none"}, "run_times": {"this_property": ["HSE06 single point with band energies, 2 runs (16 atoms): 7 s (16 k-points, bands at 1 k-point) and 16 s (3×3×3 k-mesh, bands at 4 k-points) on 16 vCPUs (AMD EPYC).", "HSE06+SOC single point with band energies (16 atoms, 16 k-points, bands at 1 k-point): 44 s on 32 vCPUs (AMD EPYC).", "Together these used 30 vCPU-minutes."]}}